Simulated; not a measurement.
{"formula": "Ca(BF4)F", "space_group": "C2/c", "property": "phonon spectrum", "method": {"name": "harmonic phonons by finite displacements in r²SCAN", "program": "Our DFT code for the forces and phonopy 4.13 for the interpolation, with our own scripts for the force constants and sums", "known_error": "In our tests of r²SCAN, 11 of 136 crystals with a measured structure had an imaginary mode, and in 7 crystals whose lowest mode was at 20i to 73i cm⁻¹, VASP's lay within 9 cm⁻¹ of it."}, "notes": ["The LO–TO splitting is from Born charges and ε∞ found by perturbation theory in our DFT code with r²SCAN.", "The optical frequencies at Γ are without the shift of the longitudinal modes.", "The zone's boundary is listed only where a wave doubles the cell.", "A negative frequency is an imaginary one.", "Wavevectors q are in the reciprocal axes of the conventional cell.", "The remaining notes are on the crystal's structure and ground state.", "The gap of a halide in r²SCAN is typically 25 to 35% too narrow, by our tests."], "caution": "Some of these results are doubtful; see the notes after them.", "values": {"has_imaginary_modes": true, "most_imaginary_frequency_cm-1": -18, "most_imaginary_at": "q = (3/4, 0, −3/8)", "highest_frequency_cm-1": 1172, "optical_frequencies_at_gamma_cm-1": [40, 52, 53, 65, 67, 69, 98, 98, 116, 128, 132, 141, 183, 194, 197, 207, 230, 250, 341, 344, 359, 362, 380, 452, 461, 520, 522, 529, 529, 533, 538, 791, 792, 1012, 1039, 1044, 1052, 1081, 1104], "highest_longitudinal_frequency_at_gamma_cm-1": 1172, "frequencies_at_zone_boundary_cm-1": {"q = (1, 0, 0)": [15, 37, 40, 53, 58, 61, 64, 68, 69, 98, 109, 130, 132, 136, 141, 179, 189, 193, 204, 250, 254, 340, 343, 362, 366, 385, 452, 460, 517, 523, 529, 533, 533, 538, 791, 791, 1018, 1036, 1077, 1079, 1103, 1108], "q = (1/2, 1/2, 1/2)": [16, 35, 39, 45, 60, 65, 69, 70, 78, 96, 101, 116, 125, 131, 138, 182, 194, 197, 207, 250, 285, 342, 345, 363, 363, 376, 452, 462, 520, 522, 528, 533, 534, 539, 791, 792, 1026, 1036, 1055, 1062, 1081, 1160], "q = (0, 0, 1/2)": [28, 28, 44, 44, 56, 56, 75, 75, 90, 90, 117, 117, 136, 136, 138, 138, 219, 219, 247, 247, 273, 273, 344, 344, 362, 362, 499, 499, 520, 520, 529, 529, 536, 536, 791, 791, 1038, 1038, 1056, 1056, 1115, 1115], "q = (1, 0, 1/2)": [30, 30, 52, 52, 64, 64, 75, 75, 99, 99, 124, 124, 133, 133, 142, 142, 216, 216, 245, 245, 275, 275, 344, 344, 363, 363, 474, 474, 521, 521, 531, 531, 536, 536, 791, 791, 1031, 1031, 1068, 1068, 1112, 1112], "q = (1/2, 1/2, 0)": [35, 40, 53, 55, 60, 63, 75, 79, 94, 101, 112, 122, 130, 134, 135, 143, 216, 223, 245, 252, 273, 275, 342, 345, 361, 364, 478, 480, 518, 523, 530, 530, 537, 541, 791, 791, 1023, 1033, 1052, 1068, 1108, 1132]}, "dispersion_cm-1": {"(ζ, 0, 0)": {"ζ = 0": [0, 0, 0, 40, 52, 53, 65, 67, 71, 98, 104, 122, 128, 133, 141, 183, 194, 197, 215, 230, 267, 341, 344, 359, 362, 380, 461, 513, 520, 522, 529, 529, 533, 538, 791, 792, 1039, 1043, 1044, 1052, 1104, 1134], "ζ = 1/2*": [40, 41, 47, 58, 60, 67, 71, 71, 96, 99, 113, 123, 129, 131, 136, 143, 219, 219, 239, 254, 271, 275, 342, 346, 362, 364, 471, 503, 519, 522, 528, 531, 536, 537, 791, 792, 1030, 1034, 1060, 1065, 1105, 1122], "ζ = 1": [15, 37, 40, 53, 58, 61, 64, 68, 69, 98, 109, 130, 132, 136, 141, 179, 189, 193, 204, 250, 254, 340, 343, 362, 366, 385, 452, 460, 517, 523, 529, 533, 533, 538, 791, 791, 1018, 1036, 1077, 1079, 1103, 1108]}, "(0, ζ, 0)": {"ζ = 0": [0, 0, 0, 40, 53, 53, 65, 67, 69, 98, 98, 116, 133, 136, 141, 183, 194, 200, 207, 250, 292, 342, 344, 359, 363, 391, 451, 461, 520, 522, 529, 529, 533, 538, 792, 792, 1012, 1039, 1044, 1081, 1104, 1137], "ζ = 5/12*": [-29, 18, 33, 43, 57, 58, 63, 65, 69, 99, 119, 121, 126, 132, 142, 184, 188, 204, 204, 251, 276, 341, 344, 362, 367, 381, 452, 460, 518, 522, 529, 531, 531, 539, 790, 792, 1015, 1045, 1048, 1089, 1100, 1123], "ζ = 1/2": [16, 24, 34, 39, 58, 60, 64, 69, 72, 98, 120, 124, 127, 128, 143, 181, 187, 202, 204, 252, 271, 341, 344, 362, 367, 380, 452, 460, 518, 523, 529, 532, 533, 539, 791, 792, 1017, 1043, 1049, 1091, 1100, 1120], "ζ = 1": [15, 37, 40, 53, 58, 61, 64, 68, 69, 98, 109, 130, 132, 136, 141, 179, 189, 193, 204, 250, 254, 340, 343, 362, 366, 385, 452, 460, 517, 523, 529, 533, 533, 538, 791, 791, 1018, 1036, 1077, 1079, 1103, 1108]}, "(0, 0, ζ)": {"ζ = 0": [0, 0, 0, 40, 52, 53, 65, 67, 69, 98, 101, 128, 128, 133, 141, 183, 194, 197, 215, 230, 266, 341, 344, 359, 362, 380, 461, 511, 520, 522, 529, 529, 533, 538, 791, 792, 1039, 1044, 1052, 1053, 1104, 1126], "ζ = 1/8*": [-3, 21, 27, 40, 53, 54, 62, 68, 71, 98, 102, 128, 129, 133, 140, 173, 197, 206, 216, 230, 265, 340, 344, 359, 360, 372, 466, 511, 520, 522, 529, 529, 534, 538, 791, 792, 1039, 1043, 1053, 1053, 1105, 1126], "ζ = 1/4*": [7, 36, 41, 45, 53, 54, 64, 71, 73, 98, 107, 128, 128, 136, 138, 158, 208, 216, 220, 232, 262, 334, 344, 347, 360, 365, 478, 509, 520, 521, 529, 529, 534, 537, 791, 792, 1038, 1041, 1054, 1054, 1107, 1123], "ζ = 1/2": [28, 28, 44, 44, 56, 56, 75, 75, 90, 90, 117, 117, 136, 136, 138, 138, 219, 219, 247, 247, 273, 273, 344, 344, 362, 362, 499, 499, 520, 520, 529, 529, 536, 536, 791, 791, 1038, 1038, 1056, 1056, 1115, 1115]}}, "density_of_states": {"bin_width_cm-1": 100, "percent_of_modes": [22, 17, 11, 11, 5, 14, 0, 5, 0, 0, 11, 3], "percent_imaginary": 0.2}, "mean_frequency_cm-1": null, "zero_point_energy_meV_per_atom": null, "vibrational_entropy_J_per_K_mol_atoms": null, "isochoric_heat_capacity_J_per_K_mol_atoms": null}, "structure": {"cell": {"a": 8.116, "b": 7.538, "c": 7.987, "beta": 118.88}, "sites": [["Ca", "4c", 0.25, 0.25, 0], ["B", "4e", 0, 0.1432, 0.25], ["F", "4e", 0, 0.6657, 0.25], ["F", "8f", 0.0906, 0.249, 0.1761], ["F", "8f", 0.1332, 0.0354, 0.3967]], "relaxed_in": "r²SCAN", "starting_structure": "a calculated one from the Alexandria database"}, "ground_state": {"method": "r²SCAN", "program": "our DFT code", "energy_above_hull_meV_per_atom": 74, "magnetic_order": "none"}, "notes_on_the_results": {"notes": ["The force constants are from frozen waves at 6 distinct wavevectors, on a superlattice that is at least 11 Å across. One more wave was calculated, where the interpolation was imaginary. 4 further waves were calculated apart, and the interpolation doesn't use them.", "There are imaginary modes at 2 of the 11 wavevectors that were calculated. The lowest calculated mode is 18i cm⁻¹ at q = (3/4, 0, −3/8). It has 76% of its kinetic energy on F and 19% on Ca. F moves furthest. So the crystal would probably distort at 0 K, unless zero-point motion prevents it. Heat can make such a structure stable, which harmonic phonons can't show. The interpolation between the waves goes down to 29i cm⁻¹, which may be its own error.", "At q = (0, 1/2, 0) it gave 28i, and a frozen wave 16.", "The sums over the modes don't count as values, since they need every mode to be real. With every imaginary mode, which is 0.2% of all, taken as a real one of the same size, the sums over the zone give a mean frequency of 391 cm⁻¹, a zero-point energy of 72.7 meV per atom, and at 298 K an entropy of 25.4 and a heat capacity of 18.2 J/(K·mol of atoms). The lowest gap in the spectrum runs from 391 to 451 cm⁻¹.", "The dispersion's lines are in the reciprocal axes of the conventional cell, and run from Γ up to the wave that doubles the primitive cell. A point with * is interpolated, which is least sure for the lowest branches, and can make a real mode imaginary. At ζ = 0 the longitudinal modes have their shift for that direction. A mode with * that lies below the lowest calculated one may be the interpolation's own error. Here the interpolation may well make the lowest modes too soft."]}, "run_times": {"this_property": ["Our DFT code, r²SCAN single point, 32 runs (14 atoms): from 8 s (48 k-points) to 21 s (64 k-points) on 4 vCPUs (AMD EPYC), summing to 7.5 min.", "Our DFT code, r²SCAN single point, 157 runs: from 6 s (28 atoms, 32 k-points) to 2.3 min (112 atoms, 9 k-points) on 16 vCPUs, summing to 59 min.", "Our DFT code, r²SCAN DFPT permittivity and Born charges with their ground state (14 atoms, 45 k-points, further k-points of its own for the field's response): 11 s on 16 vCPUs (AMD EPYC).", "phonopy, phonon spectrum and thermal properties from given force constants (14 atoms): 19 s on 4 vCPUs (Intel Xeon).", "phonopy, phonon density of states from given force constants (14 atoms): 7 s on 4 vCPUs (Intel Xeon).", "phonopy, phonon dispersion from given force constants (14 atoms): 2 s on 4 vCPUs (Intel Xeon).", "Together these used 16 vCPU-hours."]}}